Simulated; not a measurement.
{"reaction": "In(tBu)3 → InH(tBu)2 + Me2C=CH2", "what": "β-Hydride elimination from tBu in tris(tert-butyl)indium, in the gas", "ligands": {"tBu": "tert-butyl"}, "about": "Each species is calculated as one uncharged molecule in vacuum, in its lowest form found, whatever its form in a real solid, liquid or vapour. Molecules are chosen to fill series, and some have never been made.", "series": ["β-Hydride elimination from tBu in M(tBu)3, in the gas", "β-Hydride elimination from X in InX3, in the gas", "β-Hydride elimination from tBu in In(tBu)Z2, in the gas"], "method": {"program": "The DFT code, in Gaussian basis sets, with all electrons and scalar relativity (X2C).", "structures": "Shapes, conformers and spins were searched with the learned potential OrbMol-v2. The lowest few of each spin were then relaxed in PBE0-D3(BJ), which also gave the harmonic vibrations. That used x2c-TZVPPall on C and H, and the energies' basis on other atoms.", "energies": "Single points on those structures, each with a search for lower electronic states, in x2c-TZVPPall (quadruple zeta from K on) with added diffuse functions, and with no counterpoise correction. Open shells are unrestricted, and so is a singlet where that lowers it. Each species has the spin that is lowest in ωB97M-V, which is the main method. ωB97M(2) is a double hybrid.", "CCSD(T)": "On restricted Hartree–Fock orbitals, in x2c-TZVPPall, plus MP2's change on going to x2c-QZVPPall with added diffuse functions. Hf to Hg instead have cc-pwCVTZ-PP and cc-pwCVQZ-PP, with core potentials. The valence is correlated, with any shells just under it, and the rest is frozen. It isn't extrapolated to a complete basis.", "thermal_terms": "An ideal gas at 1 bar, of rigid rotors with PBE0-D3(BJ)'s unscaled harmonic vibrations. The entropy of modes under about 100 cm⁻¹ is damped by Grimme's formula. Only one conformer counts, so entropies and free energies of floppy molecules are rough. All the methods share these terms, and the spin–orbit shift.", "charges_and_bond_orders": "Intrinsic charges and spin populations come from the DFT code's own form of intrinsic atomic orbitals, and bond orders are Wiberg–Mayer indices in similar orbitals.", "spin_orbit_coupling": "Its shift is that of self-consistent two-component PBE0, in a triple-zeta basis with spin–orbit core potentials on heavy atoms. A light degenerate radical has its first-order lowering instead, and a free F, Cl or Br atom has its hydride's shift plus that lowering (an atom's from the DFT code's built-in PBE atom)."}, "check_against_measurements": "This kind of step is unchecked, as the check had no such case. On 16 measured enthalpies of reductive elimination (of H2, CH4, SiH4 or a halogen, mostly from groups 13 and 14), ωB97M-V is off by a mean of 11 kJ/mol (3.7%), and passes the marks that were set beforehand.", "check_of_the_search": "Of 139 random reactions that were searched again, with 2.5 times the effort and other random starts, 0 of 263 species and 2 of 32 saddles came out over 4 kJ/mol lower. The largest fall in a barrier was 41 kJ/mol (13%). The reaction enthalpies moved by a mean of 0.1 kJ/mol (0.04%). That leaves out 1 whose repeat hadn't ended.", "products_less_reactants": {"enthalpy_at_298_K_kJ_per_mol": {"ωB97M-V": 69.5, "PBE0-D3(BJ)": 78.4, "r²SCAN-D4": 70.1, "ωB97M(2)": 74.4, "CCSD(T)": 75.6}, "agreement": "The 5 values agree on its sign. They span 9 kJ/mol, or 13% of ωB97M-V's.", "its_parts_kJ_per_mol": {"ωB97M-V electronic energy": 86.5, "spin–orbit shift": 0.0, "PBE0-D3(BJ) zero-point energy": -18.0, "heating to 298 K": 0.9}, "PBE0-D3(BJ)_entropy_at_298_K_J_per_mol_K": 192, "ωB97M-V_Gibbs_energy_at_1_bar_kJ_per_mol": {"298 K": 12, "500 K": -29, "700 K": -69}, "D3(BJ)_dispersion's_part_of_PBE0's_value_kJ_per_mol": 22.1}, "barrier": {"path": "One step, in the reactant's spin, in which a hydrogen moves from the ligand's β carbon to the centre, through a four-membered ring. No other mechanism was searched, and one may be faster.", "search": "It's the lowest found in 32 tries with the learned potential OrbMol-v2, refined in PBE0-D3(BJ). Only the potential's own saddle, which lies close by, was followed downhill to both sides.", "check_against_measurements": "This reaction counts as unchecked, as the check had too few cases like it. A check on 9 measured activation energies (of β-hydride elimination from alkyls of B, Al and Ga, and of the decay of SiH4, Si2H6 and GeH4) missed its marks, as only 5 gave a saddle in PBE0. With ωB97M-V added for such saddles, 9 of the same cases give one, and ωB97M-V is off by a mean of 10 kJ/mol (6.3%), and most on Si2H6, whose saddle lies under its products. Its changes between like molecules are 83% off, and too few are clear for a verdict.", "from_the_separate_reactants_to_the_saddle_without_tunnelling": {"enthalpy_at_298_K_kJ_per_mol": {"ωB97M-V": 150.5, "PBE0-D3(BJ)": 144.3, "r²SCAN-D4": 131.6, "ωB97M(2)": 151.2, "CCSD(T)": 150.1}, "agreement": "The 5 values agree on its sign. They span 20 kJ/mol, or 13% of ωB97M-V's.", "its_parts_kJ_per_mol": {"ωB97M-V electronic energy": 163.5, "spin–orbit shift": 0.3, "PBE0-D3(BJ) zero-point energy": -11.8, "heating to 298 K": -1.5}, "PBE0-D3(BJ)_entropy_at_298_K_J_per_mol_K": -11, "ωB97M-V_Gibbs_energy_at_1_bar_kJ_per_mol": {"298 K": 154, "500 K": 155, "700 K": 157}, "D3(BJ)_dispersion's_part_of_PBE0's_value_kJ_per_mol": -2.4}, "saddle_in_PBE0-D3(BJ)": {"imaginary_wavenumber_cm⁻¹": 942, "breaking": [{"bond": "C–H", "length_Å": 1.666, "order": 0.34}, {"bond": "In–C", "length_Å": 2.425, "order": 0.45}], "forming": [{"bond": "In–H", "length_Å": 1.873, "order": 0.52}], "moving_hydrogen's_intrinsic_charge_e": -0.11, "centre's_intrinsic_charge_e": 0.64, "atoms_Å": "In 0.000 0.000 0.000; C 2.217 -1.591 -1.440; C 2.081 -0.693 -0.222; C 2.405 -1.498 1.032; C 3.043 0.481 -0.327; H 2.010 -1.064 -2.373; H 1.547 -2.452 -1.388; H 3.245 -1.974 -1.509; H 1.743 -2.359 1.152; H 2.338 -0.895 1.940; H 3.433 -1.882 0.972; H 4.078 0.112 -0.381; H 2.867 1.083 -1.219; H 2.982 1.142 0.542; C 0.537 1.634 -2.802; C -0.661 1.256 -1.966; C -1.257 -0.005 -2.172; C -1.545 2.422 -1.600; H 0.214 2.082 -3.752; H 1.169 2.373 -2.306; H 1.163 0.774 -3.046; H -0.827 -0.686 -2.898; H -2.326 -0.119 -2.032; H -1.036 -1.184 -1.016; H -2.398 2.122 -0.989; H -1.944 2.899 -2.506; H -1.002 3.195 -1.052; C -2.725 0.281 1.418; C -1.264 0.575 1.712; C -0.810 -0.279 2.891; C -1.085 2.045 2.059; H -2.890 -0.772 1.178; H -3.113 0.876 0.588; H -3.339 0.520 2.298; H -0.922 -1.348 2.695; H 0.234 -0.095 3.158; H -1.417 -0.043 3.777; H -0.045 2.290 2.290; H -1.413 2.704 1.254; H -1.682 2.295 2.949"}}, "rates": {"method": "Transition-state theory for this one path, with no tunnelling or recrossing. It's capped where the step or its reverse would outrun the collisions of hard spheres 5 Å across. It's the forward rate alone, in the high-pressure limit, so a small molecule at a reactor's pressure can be far slower, and a surface far faster. The rates aren't checked against measurements, and an error of 10 kJ/mol changes one 8-fold at 300 °C. The methods share their entropies, whose error can be tenfold too, and isn't in the spread.", "200 °C": {"log10_of_the_rate_per_s": {"ωB97M-V": -4.1, "PBE0-D3(BJ)": -3.5, "r²SCAN-D4": -2.1, "ωB97M(2)": -4.2, "CCSD(T)": -4.1}, "spread_across_methods_in_powers_of_ten": 2.2, "in_ωB97M-V": {"set_by": "the saddle", "ΔH_kJ_per_mol": 150, "log10_of_the_prefactor_of_exp(−ΔH/RT)_per_s": 12.4}}, "300 °C": {"log10_of_the_rate_per_s": {"ωB97M-V": -1.1, "PBE0-D3(BJ)": -0.6, "r²SCAN-D4": 0.6, "ωB97M(2)": -1.2, "CCSD(T)": -1.1}, "spread_across_methods_in_powers_of_ten": 1.8, "in_ωB97M-V": {"set_by": "the saddle", "ΔH_kJ_per_mol": 150, "log10_of_the_prefactor_of_exp(−ΔH/RT)_per_s": 12.5}}, "400 °C": {"log10_of_the_rate_per_s": {"ωB97M-V": 1.0, "PBE0-D3(BJ)": 1.5, "r²SCAN-D4": 2.4, "ωB97M(2)": 0.9, "CCSD(T)": 1.0}, "spread_across_methods_in_powers_of_ten": 1.5, "in_ωB97M-V": {"set_by": "the saddle", "ΔH_kJ_per_mol": 150, "log10_of_the_prefactor_of_exp(−ΔH/RT)_per_s": 12.6}}}, "species": [{"species": "In(tBu)3", "name": "tris(tert-butyl)indium", "formula": "C12H27In", "spin": "singlet", "starts_relaxed": {"by the learned potential": 32, "by DFT, until clearly higher": 2}, "in_PBE0-D3(BJ)": {"bonds_to_the_centre": [{"ligand": "tBu", "count": 3, "distances_Å": {"In–C": 2.217}, "bond_order": 0.76, "relaxed_force_constant_N_per_m": 153, "ligand's_intrinsic_charge_e": -0.27}], "angles_degrees": {"C–In–C": [120]}, "centre's_charge_e": {"intrinsic": 0.81, "Bader": 1.16}, "dipole_moment_D": 0.13, "highest_filled_level_eV": -5.92, "orbital_gap_eV": 4.85, "zero_point_energy_kJ_per_mol": 946.5, "entropy_at_298_K_J_per_mol_K": 591, "strongest_harmonic_infrared_bands_[cm⁻¹,km/mol]": [[2979, 811], [3059, 73], [3069, 173], [3095, 69], [3109, 138]], "atoms_Å": "In 0.000 0.000 0.000; C 2.375 -1.825 0.798; C 2.162 -0.476 0.126; C 2.797 0.618 0.976; C 2.817 -0.489 -1.247; H 1.942 -2.647 0.221; H 1.948 -1.860 1.802; H 3.451 -2.035 0.894; H 2.373 0.662 1.983; H 2.692 1.610 0.525; H 3.876 0.434 1.090; H 3.897 -0.673 -1.150; H 2.413 -1.275 -1.889; H 2.698 0.462 -1.773; C -0.486 -0.084 -3.059; C -0.838 0.816 -1.883; C -2.349 0.973 -1.803; C -0.200 2.186 -2.086; H -0.872 0.348 -3.995; H 0.592 -0.206 -3.180; H -0.927 -1.080 -2.965; H -2.732 1.428 -2.729; H -2.657 1.617 -0.976; H -2.857 0.013 -1.683; H -0.441 2.881 -1.276; H -0.567 2.643 -3.017; H 0.889 2.130 -2.166; C -2.574 -0.766 1.550; C -1.251 -0.067 1.830; C -0.539 -0.775 2.972; C -1.518 1.382 2.224; H -2.437 -1.813 1.268; H -3.141 -0.277 0.756; H -3.204 -0.758 2.453; H -0.346 -1.827 2.749; H 0.418 -0.308 3.220; H -1.158 -0.745 3.881; H -0.597 1.925 2.459; H -2.044 1.936 1.442; H -2.148 1.420 3.125"}}, {"species": "InH(tBu)2", "name": "bis(tert-butyl)hydridoindium", "formula": "C8H19In", "spin": "singlet", "starts_relaxed": {"by the learned potential": 32, "by DFT, until clearly higher": 3}, "in_PBE0-D3(BJ)": {"bonds_to_the_centre": [{"ligand": "H", "count": 1, "distances_Å": {"In–H": 1.747}, "bond_order": 0.91, "relaxed_force_constant_N_per_m": 170, "ligand's_intrinsic_charge_e": -0.19}, {"ligand": "tBu", "count": 2, "distances_Å": {"In–C": 2.203}, "bond_order": 0.78, "relaxed_force_constant_N_per_m": 161, "ligand's_intrinsic_charge_e": -0.27}], "angles_degrees": {"C–In–C": [121], "C–In–H": [119, 120]}, "centre's_charge_e": {"intrinsic": 0.72, "Bader": 1.14}, "dipole_moment_D": 0.59, "highest_filled_level_eV": -6.05, "orbital_gap_eV": 4.73, "zero_point_energy_kJ_per_mol": 645.3, "entropy_at_298_K_J_per_mol_K": 494, "strongest_harmonic_infrared_bands_[cm⁻¹,km/mol]": [[469, 203], [1724, 335], [2984, 468], [3063, 89], [3105, 83]], "atoms_Å": "In 0.000 0.000 0.000; H -1.210 -1.250 -0.157; C -0.279 2.470 1.751; C 0.258 1.053 1.918; C 1.738 1.113 2.272; C -0.507 0.344 3.025; H -0.159 3.032 2.690; H 0.251 3.027 0.974; H -1.346 2.485 1.508; H 1.881 1.662 3.215; H 2.328 1.627 1.509; H 2.172 0.119 2.415; H -0.391 0.886 3.975; H -1.577 0.283 2.812; H -0.146 -0.675 3.188; C 1.590 1.968 -1.773; C 1.275 0.479 -1.732; C 0.591 0.062 -3.024; C 2.571 -0.307 -1.566; H 0.691 2.578 -1.901; H 2.254 2.192 -2.620; H 2.097 2.309 -0.867; H -0.338 0.613 -3.196; H 1.248 0.259 -3.884; H 0.348 -1.003 -3.037; H 3.246 -0.108 -2.412; H 2.403 -1.388 -1.544; H 3.112 -0.031 -0.655"}}, {"species": "Me2C=CH2", "name": "isobutene", "formula": "C4H8", "smiles": "C=C(C)C", "spin": "singlet"}], "run_times": ["search over shapes, conformers and spins, with the learned potential OrbMol-v2, 3 runs (12 to 40 atoms): 18 to 335 s each on 4 vCPUs (AMD EPYC, Intel Xeon).", "PBE0-D3(BJ) relaxations and vibrations, in the DFT code, 2 runs (28 to 40 atoms): 286 to 486 s each on 16 vCPUs (AMD EPYC).", "single points in four functionals, with PBE0's charges and bond orders, in the DFT code, 3 runs (28 to 40 atoms): 155 to 528 s each on 16 vCPUs (AMD EPYC, Intel Xeon).", "PBE0-D3(BJ) relaxations and vibrations, in the DFT code (12 atoms): 16 s on 4 vCPUs (AMD EPYC).", "single points in four functionals, with PBE0's charges and bond orders, in the DFT code (12 atoms): 53 s on 4 vCPUs (AMD EPYC).", "PBE0 single points without and with spin–orbit coupling, in the DFT code, 2 runs (40 atoms): 37 to 45 s each on 16 vCPUs (AMD EPYC).", "CCSD(T) in a triple-zeta basis, and MP2 in a quadruple-zeta one, in the DFT code, 3 runs (28 to 40 atoms): 31 to 97 s each on one H200.", "PBE0 single points without and with spin–orbit coupling, in the DFT code (28 atoms): 32 s on 8 vCPUs (AMD EPYC).", "PBE0 single points without and with spin–orbit coupling, in the DFT code (12 atoms): 4 s on 4 vCPUs (AMD EPYC).", "CCSD(T) in a triple-zeta basis, and MP2 in a quadruple-zeta one, in the DFT code (12 atoms): 16 s on 8 vCPUs (AMD EPYC).", "search for the saddle point, with the learned potential OrbMol-v2 (40 atoms): 1,574 s on 4 vCPUs (AMD EPYC).", "PBE0-D3(BJ) saddle search and vibrations, in the DFT code (40 atoms): 381 s on 16 vCPUs (AMD EPYC)."]}